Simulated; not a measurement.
{"formula": "Ca5Ta4O15", "space_group": "P-3m1", "property": "Bader charges", "method": {"name": "r²SCAN, with Bader's analysis of the density", "program": "our DFT code", "known_error": "In our tests on over 100 crystals, our DFT code's and VASP's mean charges of an element differed by 0.01 e in the median, and by about 0.3 e at most, in perchlorates, where our DFT code's match a calculation with all the electrons."}, "notes": ["Sites are numbered by element in the order of the structure's list, and are given only where an element's atoms differ by 0.05 e or more.", "A Bader charge is not an oxidation state: in a salt it's usually smaller, and in an alloy it also counts how the atoms share the space.", "Our own script averages the atoms' charges, and gives any maximum of the density on a bond between two like atoms of a non-metal or metalloid to those atoms.", "The values leave out spin–orbit coupling.", "The remaining notes are on the crystal's structure and ground state.", "In a wide-gap oxide of Ti, V, Nb, Ta, Mo or W, the gap in r²SCAN is typically 0 to 15% below the measured edge of absorption, by our tests.", "With spin–orbit coupling a gap in r²SCAN is usually too narrow, so it needn't be nearer the real one than the gap without."], "values": {"mean_charges_e": {"Ca": 1.64, "Ta": 2.99, "O": -1.35}, "charges_of_unlike_sites_e": {"Ta1": 2.96, "Ta2": 3.03, "O1": -1.37, "O2": -1.37, "O3": -1.31}, "mean_basin_volumes_Å3": {"Ca": 12.7, "Ta": 8.9, "O": 13.8}}, "structure": {"cell": {"a": 5.575, "c": 11.34}, "sites": [["Ca", "1a", 0, 0, 0], ["Ca", "2d", "1/3", "2/3", 0.2385], ["Ca", "2d", "1/3", "2/3", 0.5463], ["Ta", "2c", 0, 0, 0.319], ["Ta", "2d", "1/3", "2/3", 0.8951], ["O", "3e", 0.5, 0, 0], ["O", "6i", 0.1625, 0.8375, 0.8058], ["O", "6i", 0.1723, 0.8277, 0.3941]], "relaxed_in": "r²SCAN", "starting_structure": "a calculated one from the Materials Project"}, "ground_state": {"method": "r²SCAN", "program": "our DFT code", "energy_above_hull_meV_per_atom": 90, "magnetic_order": "none"}, "notes_on_the_results": {"notes": ["The remaining notes are on the crystal's structure and ground state.", "Another structure of this formula, one built by analogy with a form of Sr₅Ta₄O₁₅, in space group P-3c1, lies 88 meV per atom below the crystal."]}, "run_times": {"this_property": ["Our DFT code, r²SCAN single point with Bader charges (24 atoms, 196 k-points): 12 s on 16 vCPUs (AMD EPYC)."]}}